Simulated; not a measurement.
{"formula": "LiRu2O4", "space_group": "Pnma", "property": "Bader charges", "method": {"name": "r²SCAN, with Bader's analysis of the density", "program": "our DFT code", "known_error": "In our tests on over 100 crystals, our DFT code's and VASP's mean charges of an element differed by 0.01 e in the median, and by about 0.3 e at most, in perchlorates, where our DFT code's match a calculation with all the electrons."}, "notes": ["Sites are numbered by element in the order of the structure's list, and are given only where an element's atoms differ by 0.05 e or more.", "A Bader charge is not an oxidation state: in a salt it's usually smaller, and in an alloy it also counts how the atoms share the space.", "Our own script averages the atoms' charges, and gives any maximum of the density on a bond between two like atoms of a non-metal or metalloid to those atoms.", "Electrons between the atoms, as in an electride, count as an atom's unless the density has a maximum there.", "The remaining notes are on the crystal's structure and ground state.", "Without a U, r²SCAN can turn an insulating oxide or halide with moments into a metal.", "r²SCAN can give a metal moments that are too large, or that the real one lacks, and can choose the wrong order."], "caution": "The crystal's structure or ground state is in some doubt; see the notes after the results.", "values": {"mean_charges_e": {"Li": 0.92, "Ru": 1.64, "O": -1.05}, "charges_of_unlike_sites_e": {"O1": -1.11, "O2": -1.0, "O3": -1.12, "O4": -0.96}, "mean_basin_volumes_Å3": {"Li": 3.4, "Ru": 10.9, "O": 11.4}}, "structure": {"cell": {"a": 9.257, "b": 2.752, "c": 11.114}, "sites": [["Li", "4c", 0.2508, 0.25, 0.1061], ["Ru", "4c", 0.0602, 0.25, 0.3812], ["Ru", "4c", 0.0836, 0.25, 0.8931], ["O", "4c", 0.0931, 0.25, 0.5633], ["O", "4c", 0.2913, 0.25, 0.8401], ["O", "4c", 0.3828, 0.25, 0.5296], ["O", "4c", 0.4736, 0.25, 0.277]], "relaxed_in": "r²SCAN", "starting_structure": "a calculated one from the Materials Project"}, "ground_state": {"method": "r²SCAN", "program": "our DFT code", "energy_above_hull_meV_per_atom": 74, "magnetic_order": "antiferromagnetic", "kind_of_order_is_decided_in_this_method": false}, "notes_on_the_results": {"notes": ["The remaining notes are on the crystal's structure and ground state.", "Another structure of this formula, one built by analogy with a form of LiFe₂O₄, in space group P6_3mc, lies 46 meV per atom below the crystal.", "The magnetic order is undecided, since the lowest states are too close to rank with confidence.", "The ground state leaves out spin–orbit coupling, which is strong on Ru, and can change or remove the moments, and with them the order and any gap."]}, "run_times": {"this_property": ["Our DFT code, r²SCAN single point with Bader charges (28 atoms, 312 k-points, spin-polarised): 3.1 min on 16 vCPUs (AMD EPYC)."]}}